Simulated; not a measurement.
{"formula": "Li3SbO4", "space_group": "P2/c", "property": "point defect", "of": {"defect": "interstitial O"}, "method": {"name": "r²SCAN supercell at one k-point, searched from several starting structures in PBEsol, relaxed in VASP, given its energies by single points in our DFT code, corrected for its size, and set against HSE06's band edges", "program": "VASP 6.6.1 for the supercells' structures, with our DFT code for their energies, our DFT code for the band edges and the permittivity, and pydefect 0.10.1 for the correction", "known_error": "This sort of defect wasn't checked systematically, but donors' levels deeper than 0.1 eV were 0.4 eV from measured ones on average, and anion vacancies' 0.6 eV; formation energies were 0.5 eV off for Schottky and Frenkel pairs, nearly all in halides, and a like calculation of neutral oxygen vacancies was 0.8 eV off. All those tests but the oxygen vacancies' had VASP's energies for the supercells, and not our DFT code's. The cells weren't relaxed again in our DFT code, which would usually change the energies only slightly. A capture's relaxation and emission peak are more sensitive to that."}, "notes": ["Charges from +2 to −2 were calculated, in a supercell of 96 atoms whose images lie 9.9 Å apart. There, at one mean-value k-point, away from Γ, VASP relaxed 18 defect structures with PBEsol, and then, with r²SCAN, the best at each charge that the defect held. A relaxation stops, often at its first step in the second functional, once it is predicted to gain under 4 meV more in the first or 8 meV in the second, and that gain is counted. One that runs out of steps may have up to 50 meV left. The size correction (after Kumagai and Oba) uses a static permittivity of 11.6 to 14.1 by axis.", "O₂ is taken as no richer than at 1000 K and 1 bar, and all else is at 0 K.", "The remaining notes are on the crystal's structure and ground state.", "The gap in r²SCAN is typically 20 to 30% too narrow, by our tests."], "caution": "Some of these results are doubtful; see the notes after them.", "structure": {"cell": {"a": 5.113, "b": 6.079, "c": 5.113, "beta": 108.54}, "sites": [["Li", "2e", 0, 0.0709, 0.25], ["Li", "2e", 0, 0.6469, 0.25], ["Li", "2f", 0.5, 0.8891, 0.25], ["Sb", "2f", 0.5, 0.3555, 0.25], ["O", "4g", 0.255, 0.1386, 0.0227], ["O", "4g", 0.2762, 0.3977, 0.5061]], "relaxed_in": "r²SCAN", "starting_structure": "a measured one from the Crystallography Open Database"}, "values": {"host_band_gap_eV": 5.15, "stable_charges": [1, 0, -2], "further_charges_may_be_stable": true, "transition_levels": [{"charges": "+1/0", "above_valence_band_eV": 2.0, "below_conduction_band_eV": 3.15}, {"charges": "0/-2", "above_valence_band_eV": 4.09, "below_conduction_band_eV": 1.05}], "formation_energy_with_fermi_level_at_valence_band_top_eV": {"+1": 1.24, "0": 3.24, "-1": 7.4, "-2": 11.42}, "formation_energy_with_fermi_level_in_mid_gap_eV": 3.24, "growth_for_these_energies": {"favours_the_defect": "most", "chemical_potentials_from_elements_at_0_K_eV": {"O": -1.1}, "in_equilibrium_with": ["O₂ gas at 1000 K and 1 bar"]}, "opposite_growth": {"chemical_potentials_from_elements_at_0_K_eV": {"O": -2.73}, "in_equilibrium_with": ["elemental Sb", "solid Li₅SbO₅ from the Materials Project"], "adds_to_formation_energy_eV": 1.63}, "unpaired_electrons": {"+1": 1, "0": 0, "-2": 0}, "capture_of_a_carrier": {"charge_before": 1, "captures": "electron", "zero_phonon_line_eV": 3.15, "relaxation_energy_eV": 1.35, "mean_phonon_energy_meV": null, "huang_rhys_factor": null, "classical_barrier_to_nonradiative_capture_eV": null, "emission_peak_if_radiative_eV": 1.8, "emission_width_at_300_K_eV": 0.88}}, "ground_state": {"method": "r²SCAN", "program": "our DFT code", "energy_above_hull_meV_per_atom": 0, "magnetic_order": "none"}, "notes_on_the_results": {"notes": ["Aligned by the mean electrostatic potential, HSE06's valence-band top lies 0.82 eV below r²SCAN's, and its conduction-band bottom 0.29 eV above r²SCAN's, whose gap is 4.03 eV with the supercell's settings. These values leave out spin–orbit coupling, which hardly changes the ground state's gap. Unless it is said below, a deep level stays put while those edges move, so its depth changes by that edge's shift.", "The formation energies and levels are from single points in our DFT code with r²SCAN, at the same k-point, on the structures that VASP relaxed: the perfect cell's and the defect's at charges of +2, +1, 0, −1 and −2. The elements' energies are our DFT code's too, as the chemical potentials are. The structures, the spins, the orbitals that decide which states count and the relaxation that follows a capture are VASP's. So are r²SCAN's own gap and band edges above, and the energy by which the perfect crystal traps a carrier, which therefore compares only roughly with the energies here.", "The level (0/−2) takes more than one electron at once, but there the charge −1 lies 0.07 eV higher, so near that a negative U isn't shown.", "At a charge of −2, it has 2 Li at 1.83 Å and 2 Sb at 1.95 to 2.07 Å, and one O atom has moved 0.9 Å away from it. At a charge of 0, it has 1 O at 1.53 Å and 2 Li at 1.85 Å, and one O atom has moved 0.8 Å away from it. At a charge of +1, with one unpaired electron and 81% of the atoms' spin on two O, it has 1 O at 1.33 Å. At a charge of +2, with two unpaired electrons and 56% of the atoms' spin on two O, it has 1 O at 1.32 Å.", "From its element at 0 K, whatever else that would form, it costs 1.10 eV less.", "At a charge of +1 the defect can capture an electron from the conduction-band bottom, which frees 3.15 eV. The atoms then move, and give 1.35 eV to phonons, so the emission peaks at 1.80 eV. Of that relaxation, 0.46 eV is the correction for the cell's size, mostly for the ions' polarisation beyond it. The motion and its forces are only those within the cell. By the forces that set off that motion, the phonons' mean energy is 98 meV, and so the Huang–Rhys factor is 14. That makes the band 0.86 eV wide at half its height in the cold, and 0.88 eV at 300 K. The two states' parabolas cross 0.60 eV up, which is the classical barrier to capture without light. Any error in HSE06's gap passes into these energies. The atoms' path between the two charges isn't known, so the phonons' energy, the Huang–Rhys factor and the barrier can't be trusted. The electron is taken from its band's edge, though by this method it first traps itself in this crystal, by 0.50 eV, which would lower the zero-phonon line by as much. In our tests in GaN, this method's emission peaks were 0.15 to 0.9 eV too low.", "The spin isn't settled, since with no unpaired electrons the charge of +2 lies only about 0.10 eV higher than with two.", "At a charge of +2, but for the move of the valence-band top to HSE06's, holes are bound hardly more deeply than in the perfect crystal, if at all, and may lie on the host. So that charge isn't counted. Whether a charge more positive than +1 is stable isn't known, since that turns on an energy that this method can't give.", "These numbers aren't settled, and are only for information. With the Fermi level at the valence-band top, the formation energy came out at 0.67 eV at a charge of +2. Counted from the valence-band top, the runs put the level (+2/+1) at 0.57 eV.", "Each charge's spin was chosen at a k-point that splits degenerate levels, and in PBEsol unless another came close there, so a higher one may be the true one. Only its likeliest places were calculated, so a lower one may have been missed. Only the nearest neighbours are listed, so longer bonds may be left out. HSE06 often makes so wide a gap too narrow, by a few tenths of an eV or, in the widest, by over 2 eV, so levels may lie further from one edge or both than is given, and one just inside the true gap may be missed. The edges' error also passes into the formation energies of charged states, and of those with a shallow or localised carrier."]}, "run_times": {"this_property": ["Our DFT code, r²SCAN single point (16 atoms, 60 k-points): 8 s on 4 vCPUs (Intel Xeon 6975P-C).", "Our DFT code, HSE06 single point with band energies (16 atoms, 45 k-points, bands at 2 k-points): 59 s on 16 vCPUs (Intel Xeon).", "Our DFT code, r²SCAN single point with band energies (16 atoms, 126 k-points, bands at 4 k-points): 13 s on 4 vCPUs (Intel Xeon 6975P-C).", "Our DFT code, r²SCAN DFPT Γ-point phonons, permittivity and Born charges with their ground state (16 atoms, 60 k-points, further k-points of its own for the field's response): 26 s on 16 vCPUs (AMD EPYC).", "pydefect, finite-size charge corrections, 19 runs: 2 to 4 s each on 4 vCPUs (AMD EPYC), summing to 48 s.", "Our DFT code, r²SCAN single point, 6 runs (1 k-point): from 33 s (97 atoms, charged cell) to 82 s (97 atoms, spin-polarised, charged cell) on 4 vCPUs (Intel Xeon), summing to 6.0 min.", "Its runs, timed or not, include those on the perfect crystal, and any on an element, but not those behind its hull of competing phases."]}}